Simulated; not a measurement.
{"formula": "Cr3C2", "space_group": "Cmcm", "property": "a calculation that gave no result", "of": {"calculation": "harmonic phonons", "settings": {"functional": "r2SCAN", "listed": true, "wide": true}}, "method": {"name": "harmonic phonons, for the crystal as relaxed in r²SCAN", "program": "dft"}, "notes": ["Those differ slightly, which adds to the error of any difference between the runs, and can by itself fail a check.", "The remaining notes are on the crystal's structure and ground state.", "A real form can lie above another if it is made at high pressure or temperature. DFT can also misrank two forms, as r²SCAN puts rutile above anatase, and hcp Co above bcc.", "r²SCAN puts the magnetic metals Cr, Fe and Co too low in energy beside many of their compounds, so one that has been made can seem unstable, most of all where that element is among its competing phases.", "r²SCAN can give a metal moments that are too large, or that the real one lacks, and can choose the wrong order."], "structure": {"cell": {"a": 2.823, "b": 9.227, "c": 7.023}, "sites": [["Cr", "4c", 0, 0.102, 0.25], ["Cr", "8f", 0, 0.36, 0.0694], ["C", "4a", 0, 0, 0], ["C", "4c", 0, 0.7457, 0.25]], "relaxed_in": "r²SCAN", "starting_structure": "a calculated one from the Materials Project"}, "ground_state": {"method": "r²SCAN", "program": "dft", "energy_above_hull_meV_per_atom": 27, "magnetic_order": "antiferromagnetic"}, "notes_on_the_results": {"notes": ["No spectrum is given, since one of its calculations didn't finish.", "The remaining notes are on the crystal's structure and ground state.", "The crystal lies 27 meV per atom above another structure of this formula, a measured one (COD 9009906) in space group Pnma."]}, "run_times": {"this_calculation": ["r²SCAN single point, 39 runs (spin-polarised): from 21 s (20 atoms, 384 k-points) to 10 min (40 atoms, 192 k-points) on 16 vCPUs, summing to 2.1 h.", "r²SCAN single point, 32 runs (80 atoms, 96 k-points, spin-polarised): 85 min to 3.2 h each on 16 vCPUs, summing to 71 h.", "r²SCAN single point, unfinished (80 atoms, 96 k-points, spin-polarised): 5.0 h on 16 vCPUs (Intel Xeon).", "Together these used 1243 vCPU-hours."]}}